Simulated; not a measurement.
{"material": "amorphous SiO₂/largely crystalline HfO₂ with an oxide layer of 50% Ge and 50% Tl", "family": "dipole layers between amorphous silica and largely crystalline hafnia", "design": {"dopant": "Tl", "codopant": "Ge", "share": 50}, "added_cations_1e14_per_cm2": {"Ge": 3.63, "Tl": 3.63}, "method": "Learned potentials made this structure. NEP89 quenched the two films, and PET-MAD relaxed them, and then, with every mass set to 25 u, melted the middle of the stack at 5000 K, held it at 3200 K for 4.5 ps, cooled it to 1400 K in 9 ps and then to 100 K, and relaxed it. r²SCAN at 500 eV (PAW, Γ point, dipole correction) then relaxed it for up to 12 steps, towards 0.12 eV/Å. Atoms tagged 0 stayed where the potentials put them, and those tagged 2 moved as one body. The undoped stacks' and crystalline oxides' values were calculated beforehand in the DFT code, with the same PAW files. A threshold shift is the vacuum step of a blank, which is the same stack with a layer of HfO₂, less this stack's.", "check_against_measurements": "This method missed its check: for six elements, differences between mean shifts were 0.32 V off, where 0.25 was allowed and predicting no change gives 0.44. That supports a large change's direction, and not its size. The other quantities are unchecked. No measured shift was compared for Ge. No measured shift was compared for Tl.", "limits": "There is no silicon channel, gate metal or fixed charge, and the layer was put at the interface by hand. The potentials have no explicit long-range electrostatics. PET-MAD's energies favour large dipoles more than r²SCAN's do, so it probably exaggerates differences between layers. The slab's free faces can set its gap. The melt's height is fixed by an assumed volume for each oxide, which the added thickness mostly repeats.", "note": "This is one small glass. Its step scatters from glass to glass by 0.6 to 1.2 V, depending on the layer, so only the mean of many is a prediction. A state's shares are as the DFT code divides it among the atoms, and another division would give other shares.", "zero_of_the_shifts": "The blank only adds HfO₂ to HfO₂, which should shift nothing, yet its vacuum step lies 0.26 ± 0.05 V from that of the stack with no layer, for an unknown cause. So the zero of these shifts is unsure by about that much, and those from the blank were mostly more negative than the measured ones.", "threshold_shift_of_all_cells_V": {"mean": -0.809, "standard_error": 0.084, "cells": 128, "mean_from_the_stack_with_no_layer": -0.544}, "r2SCAN": {"vacuum_step_hafnia_less_silica_eV": 0.09, "slab_gap_eV": 3.571, "highest_filled_state_shares": {"O": 0.65, "Si": 0.0, "Hf": 0.03, "Ge": 0.01, "Tl": 0.31}, "lowest_empty_state_shares": {"O": 0.44, "Si": 0.0, "Hf": 0.16, "Ge": 0.09, "Tl": 0.31}, "threshold_shift_V": -0.637, "largest_force_left_eV_per_angstrom": 0.091, "dopants": {"Ge": {"effective_coordination_number": 4.19, "oxygen_bond_angstrom": 1.776, "share_of_its_oxygens_on_Si": 0.18, "share_of_its_oxygens_on_Hf": 0.82}, "Tl": {"effective_coordination_number": 3.96, "oxygen_bond_angstrom": 2.647, "share_of_its_oxygens_on_Si": 0.13, "share_of_its_oxygens_on_Hf": 0.87}}, "Si_O_Si_bridges": 46, "oxygens_on_one_Si": 4, "O_O_bonds": 0}, "structure_from_the_learned_potentials": {"cell_angstrom": [10.5, 10.5, 29.0], "elements": "O O Si Si O O O O O Si O O O Si Si Si O O Si O Si O O Si O Si O Si O O O O O O O Si Si O Si O Si Si Si O O O Si Si O Si O O O O Si O O Si O O O O O O Si O O O O O Si O Hf O O O O Hf Hf Hf O O O O O Hf O Hf O Hf O O O O Hf Hf O O Hf O O O Hf Hf Hf O O O O Hf O O Hf O O Hf Hf O O O O O O O O Hf O Hf O O O O Hf O O O Hf Hf O Hf O O Hf O O Ge Ge O Tl Tl O O O O Ge Tl O Tl Ge O O O", "tags": "010111000101001111101011001110110110000000100001010000011011101101010011221212221111212121112222121211121222112221121122122111121112122122211212111111111111111111", "positions_angstrom": [[4.548, 9.423, 6.218], [9.832, 3.475, 9.298], [1.286, 8.733, 8.827], [0.625, 2.562, 9.69], [3.292, 1.567, 13.476], [3.487, 0.934, 10.741], [8.358, 1.677, 8.388], [8.595, 7.397, 7.681], [8.01, 4.345, 7.493], [4.226, 6.658, 10.146], [7.079, 8.586, 5.728], [0.396, 1.503, 10.904], [4.397, 6.359, 8.605], [4.321, 5.8, 7.108], [5.46, 8.564, 12.076], [3.324, 0.449, 12.317], [8.782, 8.574, 9.948], [7.277, 5.926, 14.432], [9.469, 5.861, 11.599], [0.946, 1.65, 8.37], [9.358, 7.299, 9.098], [2.76, 8.645, 8.139], [5.898, 1.224, 9.606], [4.586, 4.347, 11.774], [8.089, 6.135, 5.502], [7.242, 4.876, 6.149], [7.046, 9.009, 11.939], [4.405, 1.868, 9.76], [4.536, 9.827, 12.574], [6.336, 0.711, 5.246], [4.769, 8.1, 10.666], [2.659, 6.331, 10.445], [6.229, 2.314, 7.285], [5.4, 7.31, 13.142], [3.018, 4.516, 12.2], [0.662, 1.818, 6.759], [0.393, 9.435, 6.152], [3.767, 2.085, 8.22], [6.037, 2.273, 5.688], [2.039, 2.406, 6.183], [8.977, 3.139, 7.957], [6.831, 1.205, 8.286], [0.598, 10.456, 11.374], [0.237, 0.528, 5.853], [6.647, 10.227, 7.665], [4.456, 2.57, 5.547], [3.451, 2.866, 6.802], [8.619, 8.72, 11.554], [1.895, 8.942, 5.71], [1.933, 5.01, 11.079], [9.952, 2.892, 6.674], [6.951, 3.549, 5.176], [3.434, 4.455, 7.085], [9.718, 8.455, 5.559], [8.378, 7.651, 6.094], [4.726, 3.137, 10.73], [1.727, 3.703, 10.105], [3.227, 8.516, 6.565], [9.664, 9.917, 11.98], [0.548, 5.515, 11.699], [1.804, 10.313, 12.458], [3.613, 6.975, 6.238], [5.459, 4.487, 13.143], [5.145, 5.607, 10.937], [6.135, 9.835, 6.168], [9.005, 6.0, 10.036], [0.512, 7.299, 9.004], [9.136, 7.336, 12.256], [0.296, 9.447, 7.765], [5.799, 5.492, 6.542], [5.745, 5.908, 13.938], [1.191, 9.537, 10.19], [1.453, 0.156, 22.294], [5.288, 8.91, 21.815], [2.401, 6.783, 16.324], [0.085, 0.16, 23.767], [6.35, 7.198, 20.129], [9.29, 1.906, 23.394], [1.453, 7.156, 22.293], [9.29, 8.904, 23.397], [0.697, 2.428, 15.204], [8.544, 2.25, 18.234], [1.148, 0.32, 19.962], [3.261, 1.857, 18.265], [5.333, 7.159, 23.773], [7.73, 0.326, 18.554], [8.145, 0.156, 23.822], [5.217, 5.461, 19.686], [2.565, 1.906, 22.01], [10.277, 5.504, 19.685], [6.072, 9.511, 17.885], [9.112, 3.79, 20.197], [0.086, 7.159, 23.768], [8.145, 3.656, 23.821], [4.038, 8.905, 23.398], [6.702, 7.156, 22.299], [2.933, 3.758, 16.202], [0.038, 5.412, 21.81], [2.416, 10.462, 18.388], [7.813, 1.906, 22.011], [3.848, 5.39, 17.987], [3.604, 8.839, 18.06], [9.931, 3.42, 16.38], [1.453, 3.656, 22.293], [5.086, 8.85, 19.644], [8.145, 7.155, 23.824], [5.334, 0.158, 23.772], [7.814, 5.407, 22.01], [4.819, 5.894, 15.256], [4.87, 1.856, 19.737], [7.816, 8.905, 22.011], [5.334, 3.658, 23.773], [4.037, 5.406, 23.399], [9.145, 0.314, 20.016], [3.904, 0.052, 19.912], [4.038, 1.905, 23.4], [10.142, 8.911, 19.636], [3.888, 7.094, 19.84], [0.039, 8.91, 21.81], [5.287, 5.411, 21.816], [1.165, 7.161, 20.184], [0.085, 3.657, 23.766], [2.893, 3.657, 23.821], [8.985, 9.391, 17.993], [9.19, 7.137, 19.552], [2.422, 3.69, 18.544], [6.493, 3.458, 20.142], [6.702, 0.155, 22.3], [6.453, 0.128, 20.173], [1.22, 3.583, 20.203], [9.999, 5.119, 15.227], [2.893, 0.156, 23.822], [2.377, 7.178, 18.479], [0.038, 1.911, 21.808], [2.566, 8.906, 22.007], [7.401, 0.444, 16.171], [9.289, 5.406, 23.395], [6.702, 3.656, 22.299], [5.287, 1.911, 21.815], [2.581, 1.851, 15.382], [4.468, 0.748, 15.693], [2.892, 7.156, 23.82], [10.243, 2.04, 19.733], [2.565, 5.406, 22.009], [5.955, 1.641, 18.048], [3.474, 5.435, 16.239], [7.827, 3.852, 18.887], [8.729, 4.72, 12.485], [7.087, 1.414, 13.894], [7.852, 6.993, 17.207], [3.953, 3.723, 19.901], [1.076, 8.788, 18.208], [9.182, 4.734, 17.913], [1.254, 5.404, 18.294], [5.751, 0.41, 16.74], [9.999, 9.608, 15.782], [1.929, 0.281, 16.413], [3.13, 8.791, 15.077], [8.599, 4.766, 14.257], [6.617, 5.016, 18.265], [0.653, 2.596, 17.943], [8.269, 3.237, 15.1]]}, "structure_after_r2SCAN": {"cell_angstrom": [10.5, 10.5, 29.0], "elements": "O O Si Si O O O O O Si O O O Si Si Si O O Si O Si O O Si O Si O Si O O O O O O O Si Si O Si O Si Si Si O O O Si Si O Si O O O O Si O O Si O O O O O O Si O O O O O Si O Hf O O O O Hf Hf Hf O O O O O Hf O Hf O Hf O O O O Hf Hf O O Hf O O O Hf Hf Hf O O O O Hf O O Hf O O Hf Hf O O O O O O O O Hf O Hf O O O O Hf O O O Hf Hf O Hf O O Hf O O Ge Ge O Tl Tl O O O O Ge Tl O Tl Ge O O O", "tags": "010111000101001111101011001110110110000000100001010000011011101101010011221212221111212121112222121211121222112221121122122111121112122122211212111111111111111111", "positions_angstrom": [[4.548, 9.423, 6.218], [9.84, 3.474, 9.289], [1.286, 8.733, 8.827], [0.652, 2.588, 9.685], [3.358, 1.672, 13.319], [3.479, 0.929, 10.662], [8.358, 1.677, 8.388], [8.595, 7.397, 7.681], [8.01, 4.345, 7.493], [4.256, 6.689, 10.141], [7.079, 8.586, 5.728], [0.458, 1.538, 10.907], [4.397, 6.359, 8.605], [4.321, 5.8, 7.108], [5.526, 8.618, 11.999], [3.378, 0.484, 12.248], [8.823, 8.612, 9.916], [7.365, 6.012, 14.301], [9.485, 5.888, 11.552], [0.946, 1.65, 8.37], [9.362, 7.314, 9.093], [2.76, 8.645, 8.139], [5.91, 1.244, 9.602], [4.609, 4.364, 11.758], [8.089, 6.135, 5.502], [7.242, 4.876, 6.149], [7.105, 9.066, 11.874], [4.415, 1.882, 9.747], [4.612, 9.891, 12.472], [6.336, 0.711, 5.246], [4.838, 8.133, 10.593], [2.686, 6.388, 10.449], [6.229, 2.314, 7.285], [5.47, 7.358, 13.037], [3.04, 4.554, 12.172], [0.662, 1.818, 6.759], [0.393, 9.435, 6.152], [3.767, 2.085, 8.22], [6.037, 2.273, 5.688], [2.039, 2.406, 6.183], [8.977, 3.139, 7.957], [6.831, 1.205, 8.286], [0.656, 10.487, 11.371], [0.237, 0.528, 5.853], [6.647, 10.227, 7.665], [4.456, 2.57, 5.547], [3.451, 2.866, 6.802], [8.673, 8.761, 11.523], [1.895, 8.942, 5.71], [1.958, 5.05, 11.055], [9.952, 2.892, 6.674], [6.951, 3.549, 5.176], [3.434, 4.455, 7.085], [9.718, 8.455, 5.559], [8.378, 7.651, 6.094], [4.718, 3.155, 10.705], [1.748, 3.749, 10.061], [3.227, 8.516, 6.565], [9.715, 9.953, 11.951], [0.564, 5.55, 11.642], [1.873, 10.318, 12.434], [3.613, 6.975, 6.238], [5.507, 4.521, 13.102], [5.162, 5.618, 10.908], [6.135, 9.835, 6.168], [8.988, 6.014, 9.999], [0.512, 7.299, 9.004], [9.182, 7.368, 12.202], [0.296, 9.447, 7.765], [5.799, 5.492, 6.542], [5.824, 5.97, 13.85], [1.207, 9.56, 10.171], [1.57, 0.288, 22.087], [5.405, 9.042, 21.608], [2.466, 6.902, 16.142], [0.202, 0.292, 23.56], [6.464, 7.336, 19.897], [9.407, 2.038, 23.187], [1.569, 7.288, 22.086], [9.407, 9.036, 23.19], [0.784, 2.517, 15.029], [8.676, 2.381, 17.998], [1.258, 0.448, 19.778], [3.394, 1.986, 18.064], [5.45, 7.291, 23.566], [7.857, 0.458, 18.34], [8.262, 0.288, 23.615], [5.325, 5.598, 19.484], [2.682, 2.038, 21.803], [10.386, 5.632, 19.487], [6.179, 9.65, 17.67], [9.216, 3.914, 19.999], [0.202, 7.291, 23.56], [8.262, 3.788, 23.614], [4.154, 9.037, 23.191], [6.818, 7.288, 22.092], [2.993, 3.879, 16.033], [0.154, 5.544, 21.602], [2.534, 10.591, 18.221], [7.93, 2.038, 21.804], [3.944, 5.515, 17.805], [3.717, 8.962, 17.854], [10.042, 3.504, 16.245], [1.569, 3.788, 22.086], [5.201, 8.98, 19.44], [8.261, 7.287, 23.616], [5.45, 0.29, 23.564], [7.931, 5.539, 21.803], [4.921, 6.004, 15.17], [4.999, 1.985, 19.536], [7.932, 9.037, 21.804], [5.45, 3.79, 23.566], [4.154, 5.538, 23.192], [9.247, 0.452, 19.817], [4.023, 0.179, 19.712], [4.155, 2.037, 23.193], [10.258, 9.039, 19.446], [3.994, 7.222, 19.641], [0.155, 9.042, 21.603], [5.404, 5.543, 21.608], [1.269, 7.294, 19.974], [0.202, 3.789, 23.558], [3.009, 3.789, 23.614], [9.114, 9.521, 17.794], [9.304, 7.272, 19.34], [2.549, 3.812, 18.378], [6.619, 3.559, 19.927], [6.819, 0.287, 22.092], [6.573, 0.256, 19.958], [1.329, 3.708, 20.004], [10.109, 5.206, 15.054], [3.01, 0.288, 23.614], [2.479, 7.308, 18.287], [0.154, 2.043, 21.601], [2.683, 9.038, 21.8], [7.528, 0.552, 15.954], [9.406, 5.538, 23.188], [6.818, 3.788, 22.092], [5.403, 2.043, 21.608], [2.671, 1.969, 15.236], [4.603, 0.926, 15.491], [3.009, 7.288, 23.613], [10.351, 2.164, 19.55], [2.682, 5.538, 21.802], [6.087, 1.773, 17.838], [3.527, 5.548, 16.078], [7.94, 3.977, 18.679], [8.74, 4.735, 12.398], [7.282, 1.493, 13.709], [7.922, 7.167, 17.058], [4.081, 3.851, 19.719], [1.192, 8.926, 18.016], [9.298, 4.873, 17.724], [1.367, 5.515, 18.104], [5.882, 0.552, 16.531], [10.204, 9.651, 15.631], [2.056, 0.386, 16.241], [3.349, 8.91, 15.026], [8.668, 4.834, 14.173], [6.722, 5.137, 18.065], [0.782, 2.694, 17.765], [8.333, 3.321, 15.012]]}, "run_times": ["melt and quench of 2 cells with the learned potential PET-MAD, 64 runs (162 atoms): 2,270 to 5,699 s each on 4 vCPUs (AMD EPYC, Intel Xeon).", "r²SCAN relaxation, 128 runs (162 atoms): 89 to 699 s each on 16 vCPUs (AMD EPYC, Intel Xeon).", "HSE06 single point, 4 runs (162 atoms): 408 to 1,136 s each on 16 vCPUs (AMD EPYC, Intel Xeon)."]}